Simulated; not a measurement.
{"formula": "Cs3Li2ScBr8", "space_group": "P-3m1", "property": "effective masses", "method": {"name": "r²SCAN+rVV10 without spin–orbit coupling or phonons, as the bare bands' conductivity masses, averaged over each edge's carriers at 300 K", "program": "The DFT code and BoltzTraP2 26.3.1"}, "notes": ["A carrier's mass is the harmonic mean over directions.", "The distance to the next band is the least at one k-point, among the states within 0.1 eV of the edge.", "A density-of-states mass gives the effective density of states at 300 K, and can lie under the conductivity mass where a band isn't parabolic.", "Values are capped at 50 mₑ. A heavier mass is only rough, and the interpolation's noise can make it far too light.", "The remaining notes are on the crystal's structure and ground state.", "The gap of a halide in r²SCAN+rVV10 is typically 25 to 35% too narrow, by our tests."], "caution": "Some of these results are doubtful; see the notes after them.", "structure": {"cell": {"a": 7.532, "c": 9.902}, "sites": [["Cs", "1a", 0, 0, 0], ["Cs", "2d", "1/3", "2/3", 0.3604], ["Li", "2d", "1/3", "2/3", 0.7872], ["Sc", "1b", 0, 0, 0.5], ["Br", "2d", "1/3", "2/3", 0.0218], ["Br", "6i", 0.1617, 0.8383, 0.6602]], "relaxed_in": "r²SCAN+rVV10", "starting_structure": "a calculated one from the Alexandria database"}, "values": {"electron_mass_mₑ": 6.1, "electron_masses_by_direction_mₑ": {"in the ab plane": 4.1, "along c": "over 50"}, "electron_density_of_states_mass_mₑ": 16, "effective_density_of_conduction_states_at_300_K_per_cm3": 1.6e+21, "conduction_bottom_at": "Γ", "distance_to_the_next_conduction_band_eV": 0.0, "hole_mass_mₑ": 13, "hole_masses_by_direction_mₑ": {"in the ab plane": 8.7, "along c": "over 50"}, "hole_density_of_states_mass_mₑ": 11, "effective_density_of_valence_states_at_300_K_per_cm3": 8.7e+20, "valence_top_at": "K", "distance_to_the_next_valence_band_eV": 0.0}, "ground_state": {"method": "r²SCAN+rVV10", "program": "dft", "energy_above_hull_meV_per_atom": 75, "magnetic_order": "none"}, "notes_on_the_results": {"notes": ["Electrons, whose edge lies at Γ: 4.06 mₑ in the ab plane and 730 along c, with a harmonic mean of 6.07. Their density-of-states mass, with all bands and valleys, is 16.1 mₑ. At the edge's own wavevector, the next band lies 0.02 eV higher. Among the states within 0.1 eV of the edge, that vertical distance falls to zero.", "Holes, whose edge lies at K: 8.73 mₑ in the ab plane and 230 along c, with a harmonic mean of 12.9. Their density-of-states mass, with all bands and valleys, is 10.6 mₑ. At the edge's own wavevector, the next band lies 0.35 eV lower. Among the states within 0.1 eV of the edge, that vertical distance falls to zero.", "With spin–orbit coupling the valence top is at Γ, so the holes' masses may differ from these."], "on_the_method": {"known_error": "We have no test on bands as narrow as its electrons' and holes', whose masses depend strongly on the functional, and whose real carriers often hop as small polarons."}}, "run_times": {"this_property": ["r²SCAN+rVV10 single point with band energies, 5 runs (14 atoms, 18 k-points): from 6 s (bands at 24 k-points) to 29 s (bands at 320 k-points) on 16 vCPUs (Intel Xeon), summing to 87 s.", "BoltzTraP2, band interpolation and Boltzmann transport (14 atoms, 6 bands, 292 irreducible k-points): 3 s on 4 vCPUs (Intel Xeon).", "Together these used 23 vCPU-minutes."]}}